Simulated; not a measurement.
{"subject": "A step of wet etching: the Si–O bond of Si(OH)₃–OGe(OH)₃, attacked in water by OH⁻, with 3 further water molecules", "context": "The cluster is a free molecule that stands for one site of SiGe's oxide, with no lattice to hold it. The etchant is met in TMAH, KOH and ammonia baths. Clusters and etchants are crossed systematically, so this needn't be a workable etch, and one step's rate isn't a film's etch rate.", "cluster_smiles": "[OH][Ge]([OH])([OH])[O:2][Si:1](O)(O)O", "etchant_smiles": "[OH-:3]", "numbered_atoms": "1 is the centre, 2 leaves it, and 3 or an atom like it attacks. Protons on N, O, S and halogens are free to move, so the names are of the starting forms.", "total_charge": -1, "method": {"search": "A learned potential (OrbMol-v2), with a correction for the solvent that we fitted to DFT, searched at random for the complexes, intermediates and saddles, with protons passing directly or by way of the other molecules. It kept only paths on which the named etchant breaks the named bond, though a water may bind the centre too, and which leave the cluster's other bonds whole. So an attack by another of the molecules, on another bond or on a capping group may be faster. Most of that search ran on a quicker network that we taught to copy the potential, which then refined the lowest. All structures are closed shells, so no path by way of radicals, or of the solid's own electrons and holes, was searched.", "structures_and_vibrations": "B3LYP-D4 in PySCF, in a C-PCM continuum of water with SMD's radii (but at least 2 Å for metals), then converged the lowest candidates, followed each saddle downhill to both its ends by relaxations in short steps, and gave the vibrations, by differences of its forces. Its basis is def2-SVP on H to F, and def2-TZVP on heavier atoms without the main groups' f functions, with diffuse functions on N, chalcogens and halogens. Every structure, vibration and energy here is from DFT or beyond. ", "energies": "Final energies are single points by PySCF, in the def2-TZVPD basis with density fitting, in SMD's continuum of water at 25 °C, with SMD18's radii for Br and I and at least 2 Å for each metal. Elements past Kr have def2's scalar-relativistic core potentials, and there is no other relativity, no spin–orbit coupling and no counterpoise correction. The second continuum is C-PCM, with 1.2 times the van der Waals radii (1.32 Å for H, and at least 2.4 Å for metals) and no surface tensions. The values in a vacuum are on the same structures. There most ions with two or more negative charges don't bind their last electrons, which only the basis holds in. CCSD(T) is a composite estimate of its basis limit in a vacuum, with ωB97M-V's solvation energy added: Hartree–Fock in quadruple zeta, MP2's correlation extrapolated from triple and quadruple zeta (both by PySCF), and Psi4's DLPNO-CCSD(T) less its local MP2 in triple zeta, with its normal cut-offs, but for a tight one on pairs and looser ones on triples. The bases are jun-cc-pV(n+d)Z for H, B to F and Al to Cl, cc-pwCVnZ for the d block, and aug-cc-pwCVnZ less its highest diffuse shell for the heavier p block, with core potentials from Cu on. The d block's outer cores and the heavier p block's d shells are correlated, and other cores are frozen. On 14 small reactions of ours, the local approximation was 0.014 eV (0.6% of their mean size) from canonical CCSD(T) on average, and at most 0.04 eV (3%), and bound every complex a little too weakly.", "charges_and_bond_orders": "Charges, Wiberg's bond orders (both in intrinsic atomic orbitals) and frontier levels are ωB97M-V's in SMD. Atoms are numbered by their lines in that point's own structure, and angles are in degrees.", "free_energies": "A free energy adds to each method's energy the zero-point and thermal terms of a rigid rotor and harmonic oscillator, with Grimme's free-rotor entropy for soft modes, at 1 mol/L. Each state is the lowest arrangement that was found for it, with no symmetry number or entropy of conformers, so values are for one bond. Changes of conformer and of hydrogen bonds, the moves of protons away from an intermediate's centre or within the reactants' and products' complexes, and a metal's uptake of water are all taken to be fast.", "barriers_and_rates": "The barrier is the largest rise in free energy along the path, from the separate reactants, their complex, or any intermediate that is reached before that rise's top. B3LYP-D4, with estimated thermal terms, judges which minima off the path are so reached. But where such a minimum seemed deep enough to raise the barrier, and its way in lay within about 30 kJ/mol of that top, ωB97M-V at 25 °C settles it for all methods. Every method's barrier is along the path that is lowest by ωB97M-V, which needn't be its own lowest. Rates are Eyring's, with no tunnelling or recrossing. The continuum is that of pure water at 25 °C at every temperature, which is a rough stand-in for a hot or concentrated bath, and its own entropy is counted in the energy. Bringing molecules together costs a gas's entropy here, so a barrier from the separate reactants probably grows too fast with temperature, by roughly 15 kJ/mol in 100 K, and these rates give no reliable activation energy."}, "known_errors": "These calculations missed their check against measurements, in every method. On 31 measured rates of molecules in water, ωB97M-V's barriers are 13 kJ/mol (17%) off on average, which is over a hundredfold in rate. It orders 49 of 53 clearly different pairs of molecules' rates rightly, but its differences are about as far off as the measured ones are large. Against 19 etch rates of Si, Ge and their compounds, each taken as one site's barrier, it's 27 kJ/mol (30%) off, and orders only 16 of 21 clear pairs rightly, so it doesn't predict selectivities. Its 22 activation energies are 30 kJ/mol (51%) too low on average. No molecule tested an oxidation, fluoride's attack on Si, or any bond of Si or Ge but Si–O, and nothing tested HfO₂, ZrO₂, a low-k film or any III–V compound but AlN. For Si–O bonds, ωB97M-V's barriers are 13 kJ/mol (19%) too high on average for four methylsiloxanes with H₃O⁺ and OH⁻, but 30 (30%) too low against six etch rates of silica. Water's own path also runs in such a bath, so a barrier above water's doesn't mean that this etchant slows the step. In our own tests, three new searches in place of the one, with an earlier and less thorough way of following them up, moved 102 barriers by 4 kJ/mol (6%) on average, 13 of them by over 10, and by at most 26. Converging and vibrating the structures again in a triple-zeta basis on every atom moved 21 smaller cases' barriers by 1.2 kJ/mol (1.4%) on average, and by at most 4. The forces leave out the grid's response. Adding it, on a finer grid, moved 34 structures' free energies by 0.3 kJ/mol on average (0.4% of a typical barrier), and by at most 3.", "separate_reactants": {"about": "The zero of every level is the cluster alone at 1 mol/L, and the etchant together with its waters at 1 mol/L, each in the continuum.", "cluster": {"centre": "Si2", "centre's_charge": 1.96, "centre's_neighbours": [{"atoms": "Si2–O5", "group": "O(Ge), which leaves", "length_ang": 1.628, "bond_order": 0.73, "charge": -0.99, "hydrogen_bonds_accepted": 0}, {"atoms": "Si2–O1", "group": "OH", "length_ang": 1.63, "bond_order": 0.76, "charge": -0.91, "hydrogen_bonds_accepted": 0, "angle_from_the_leaving_atom": 112}, {"atoms": "Si2–O3", "group": "OH", "length_ang": 1.63, "bond_order": 0.76, "charge": -0.91, "hydrogen_bonds_accepted": 0, "angle_from_the_leaving_atom": 112}, {"atoms": "Si2–O4", "group": "OH", "length_ang": 1.644, "bond_order": 0.72, "charge": -0.9, "hydrogen_bonds_accepted": 1, "angle_from_the_leaving_atom": 104}], "highest_filled_eV": -11.468, "lowest_empty_eV": 0.37}, "etchant_with_its_waters": {"molecules": "OH⁻ + 3 H₂O", "highest_filled_eV": -9.85}}, "mechanism": "associative: the centre takes a new group, and the bond breaks afterwards", "lowest_path_found": [{"point": "the reactants' complex", "molecules": "GeSiH₅O₇⁻ + 4 H₂O", "free_energy_at_25_C_kJ_per_mol": {"ωB97M-V": -25.6, "PBE0-D3(BJ)": -30.4, "r²SCAN-D4": -36.8, "LC-ωPBE-D3(BJ)": -19.4, "ωB97M-V in C-PCM": -32.8}, "energy_without_thermal_terms_by_ωB97M-V_kJ_per_mol": -112.5, "centre": "Si6", "centre's_charge": 1.93, "centre's_neighbours": [{"atoms": "Si6–O5", "group": "O(Ge), which leaves", "length_ang": 1.629, "bond_order": 0.75, "charge": -1.0, "hydrogen_bonds_accepted": 0}, {"atoms": "Si6–O7", "group": "OH", "length_ang": 1.641, "bond_order": 0.74, "charge": -0.92, "hydrogen_bonds_accepted": 0, "angle_from_the_leaving_atom": 109}, {"atoms": "Si6–O8", "group": "OH", "length_ang": 1.639, "bond_order": 0.73, "charge": -0.92, "hydrogen_bonds_accepted": 1, "angle_from_the_leaving_atom": 112}, {"atoms": "Si6–O9", "group": "OH", "length_ang": 1.633, "bond_order": 0.77, "charge": -0.95, "hydrogen_bonds_accepted": 0, "angle_from_the_leaving_atom": 111}]}, {"point": "saddle 1", "what": "Between the two ends of its descents, Si6–O10 forms and H15 moves from O10 to O3.", "unstable_mode_per_cm": "350i", "that_mode_mostly_changes": ["O3–H15", "O10–H15"], "free_energy_at_25_C_kJ_per_mol": {"ωB97M-V": 22.7, "PBE0-D3(BJ)": 22.5, "r²SCAN-D4": 11.9, "LC-ωPBE-D3(BJ)": 27.9, "ωB97M-V in C-PCM": 18.0}, "energy_without_thermal_terms_by_ωB97M-V_kJ_per_mol": -68.0, "centre": "Si6", "centre's_charge": 1.87, "centre's_neighbours": [{"atoms": "Si6–O5", "group": "O(Ge), which leaves", "length_ang": 1.652, "bond_order": 0.71, "charge": -1.0, "hydrogen_bonds_accepted": 0}, {"atoms": "Si6–O7", "group": "OH", "length_ang": 1.668, "bond_order": 0.72, "charge": -0.92, "hydrogen_bonds_accepted": 0, "angle_from_the_leaving_atom": 120}, {"atoms": "Si6–O8", "group": "OH", "length_ang": 1.734, "bond_order": 0.59, "charge": -0.9, "hydrogen_bonds_accepted": 1, "angle_from_the_leaving_atom": 92}, {"atoms": "Si6–O9", "group": "OH", "length_ang": 1.689, "bond_order": 0.67, "charge": -0.89, "hydrogen_bonds_accepted": 1, "angle_from_the_leaving_atom": 119}, {"atoms": "Si6–O10", "group": "OH₂", "length_ang": 1.983, "bond_order": 0.37, "charge": -0.77, "hydrogen_bonds_accepted": 0, "angle_from_the_leaving_atom": 88}], "other_changing_bonds": [{"atoms": "O3–H15", "length_ang": 1.332, "bond_order": 0.32}, {"atoms": "O10–H15", "length_ang": 1.121, "bond_order": 0.52}]}, {"point": "intermediate 1", "what": "an adduct", "molecules": "GeSiH₇O₈⁻ + 3 H₂O", "free_energy_at_25_C_kJ_per_mol": {"ωB97M-V": -8.5, "PBE0-D3(BJ)": -0.1, "r²SCAN-D4": -8.7, "LC-ωPBE-D3(BJ)": 0.2, "ωB97M-V in C-PCM": -15.8}, "energy_without_thermal_terms_by_ωB97M-V_kJ_per_mol": -103.4, "centre": "Si6", "centre's_charge": 1.86, "centre's_neighbours": [{"atoms": "Si6–O5", "group": "O(Ge), which leaves", "length_ang": 1.8, "bond_order": 0.5, "charge": -0.96, "hydrogen_bonds_accepted": 1}, {"atoms": "Si6–O7", "group": "OH", "length_ang": 1.704, "bond_order": 0.64, "charge": -0.89, "hydrogen_bonds_accepted": 1, "angle_from_the_leaving_atom": 88}, {"atoms": "Si6–O8", "group": "OH", "length_ang": 1.69, "bond_order": 0.69, "charge": -0.93, "hydrogen_bonds_accepted": 0, "angle_from_the_leaving_atom": 89}, {"atoms": "Si6–O9", "group": "OH", "length_ang": 1.698, "bond_order": 0.65, "charge": -0.9, "hydrogen_bonds_accepted": 0, "angle_from_the_leaving_atom": 88}, {"atoms": "Si6–O10", "group": "OH", "length_ang": 1.754, "bond_order": 0.59, "charge": -0.97, "hydrogen_bonds_accepted": 0, "angle_from_the_leaving_atom": 177}]}, {"point": "saddle 2", "what": "Between the two ends of its descents, Si6–O5 breaks.", "unstable_mode_per_cm": "169i", "that_mode_mostly_changes": ["O5–Si6"], "free_energy_at_25_C_kJ_per_mol": {"ωB97M-V": 15.3, "PBE0-D3(BJ)": 19.8, "r²SCAN-D4": 12.2, "LC-ωPBE-D3(BJ)": 24.1, "ωB97M-V in C-PCM": 11.8}, "energy_without_thermal_terms_by_ωB97M-V_kJ_per_mol": -71.3, "centre": "Si6", "centre's_charge": 1.88, "centre's_neighbours": [{"atoms": "Si6–O5", "group": "O(Ge), which leaves", "length_ang": 2.249, "bond_order": 0.25, "charge": -0.99, "hydrogen_bonds_accepted": 1}, {"atoms": "Si6–O7", "group": "OH", "length_ang": 1.651, "bond_order": 0.74, "charge": -0.93, "hydrogen_bonds_accepted": 0, "angle_from_the_leaving_atom": 88}, {"atoms": "Si6–O8", "group": "OH", "length_ang": 1.685, "bond_order": 0.66, "charge": -0.95, "hydrogen_bonds_accepted": 0, "angle_from_the_leaving_atom": 173}, {"atoms": "Si6–O9", "group": "OH", "length_ang": 1.671, "bond_order": 0.68, "charge": -0.89, "hydrogen_bonds_accepted": 1, "angle_from_the_leaving_atom": 80}, {"atoms": "Si6–O10", "group": "OH", "length_ang": 1.66, "bond_order": 0.72, "charge": -0.92, "hydrogen_bonds_accepted": 0, "angle_from_the_leaving_atom": 80}]}, {"point": "the products' complex", "molecules": "GeH₄O₄ + SiH₃O₄⁻ + 3 H₂O", "free_energy_at_25_C_kJ_per_mol": {"ωB97M-V": -19.3, "PBE0-D3(BJ)": -24.6, "r²SCAN-D4": -30.0, "LC-ωPBE-D3(BJ)": -13.3, "ωB97M-V in C-PCM": -24.5}, "energy_without_thermal_terms_by_ωB97M-V_kJ_per_mol": -105.7, "centre": "Si6", "centre's_charge": 1.88, "centre's_neighbours": [{"atoms": "Si6–O5", "group": "OH(Ge), which leaves", "length_ang": 3.623, "bond_order": 0, "charge": -0.92, "hydrogen_bonds_accepted": 0}, {"atoms": "Si6–O7", "group": "OH", "length_ang": 1.659, "bond_order": 0.71, "charge": -0.96, "hydrogen_bonds_accepted": 0}, {"atoms": "Si6–O8", "group": "OH", "length_ang": 1.654, "bond_order": 0.71, "charge": -0.95, "hydrogen_bonds_accepted": 0}, {"atoms": "Si6–O9", "group": "OH", "length_ang": 1.66, "bond_order": 0.7, "charge": -0.93, "hydrogen_bonds_accepted": 0}, {"atoms": "Si6–O12", "group": "O", "length_ang": 1.595, "bond_order": 0.93, "charge": -1.08, "hydrogen_bonds_accepted": 2}]}], "barrier": {"at_25_C_kJ_per_mol": {"ωB97M-V": 48.3, "PBE0-D3(BJ)": 52.9, "r²SCAN-D4": 49.0, "LC-ωPBE-D3(BJ)": 47.2, "ωB97M-V in C-PCM": 50.8}, "range_over_the_methods_kJ_per_mol": 5.7, "that_range_as_percent_of_ωB97M-V's_barrier": 12, "by_ωB97M-V_it_runs": "from the reactants' complex to saddle 1", "its_parts_by_ωB97M-V_kJ_per_mol": {"energy_in_a_vacuum": 54.9, "the_continuum": -10.4, "zero_point_energy": -1.2, "thermal_enthalpy": -4.1, "minus_T_times_entropy": 9.1}, "the_same_rise_by_the_structures'_B3LYP-D4_kJ_per_mol": 67.8}, "rates": [{"celsius": 25, "barrier_by_ωB97M-V_kJ_per_mol": 48.3, "log10_of_the_rate_per_second_with_1_mol_per_L_of_etchant": {"ωB97M-V": 4.3, "PBE0-D3(BJ)": 3.5, "r²SCAN-D4": 4.2, "LC-ωPBE-D3(BJ)": 4.5, "ωB97M-V in C-PCM": 3.9}, "log10_of_the_dilute_rate_constant_from_the_separate_reactants_by_ωB97M-V_L_per_mol_s": 8.8}, {"celsius": 80, "barrier_by_ωB97M-V_kJ_per_mol": 49.7, "log10_of_the_rate_per_second_with_1_mol_per_L_of_etchant": {"ωB97M-V": 5.5, "PBE0-D3(BJ)": 4.8, "r²SCAN-D4": 5.5, "LC-ωPBE-D3(BJ)": 5.7, "ωB97M-V in C-PCM": 5.2}}], "net_reaction": {"about": "That bond's reaction with the neutral reagent, between separate molecules in the continuum with no explicit water, each at 1 mol/L but for water, which is pure. Against eight measured equilibria, ωB97M-V's net reactions are 28 kJ/mol (109%) too favourable for the four in which HF replaces a borate's OH, and 6 (47%) off on average for the rest.", "smiles": "O + O[Si](O)(O)[O][Ge]([OH])([OH])[OH] >> O[Si](O)(O)O + [OH][Ge]([OH])([OH])[OH]", "free_energy_at_25_C_kJ_per_mol": {"ωB97M-V": -4.6, "PBE0-D3(BJ)": -4.3, "r²SCAN-D4": -5.4, "LC-ωPBE-D3(BJ)": -3.3, "CCSD(T)": -4.2, "ωB97M-V in C-PCM": 0.0}, "energy_without_thermal_terms_by_ωB97M-V_kJ_per_mol": 15.2}, "other_saddles_or_held_points": {"about": "These are the structures' own B3LYP-D4 energies, with no thermal terms, above the reactants' complex. None is on the paths above.", "list": [{"between": ["the reactants' complex", "an adduct"], "is_a_saddle": true, "energy_kJ_per_mol": 66.7, "changing_bonds_ang": ["Si–O 2.21"]}, {"between": ["intermediate 1", "an adduct"], "is_a_saddle": true, "energy_kJ_per_mol": 69.4, "changing_bonds_ang": ["O–H 1.26", "O–H 1.17"]}]}, "starts_in_the_search": 10030, "series": ["Si(OH)₃ bound to a glass's dopant through O, in which what changes is the group that leaves", "Si(OH)₃–OGe(OH)₃ with each etchant"], "structures_ang": {"the separate cluster": ["O -1.145 -2.128 1.413", "Si -1.057 -1.070 0.176", "O -1.790 -1.889 -1.027", "O -1.764 0.378 0.505", "O 0.479 -0.674 -0.190", "Ge 1.446 0.813 -0.302", "O 2.186 0.956 -1.899", "O 0.400 2.188 0.100", "O 2.875 0.705 0.730", "H -0.761 -1.883 2.269", "H -1.854 -1.479 -1.903", "H -2.700 0.430 0.749", "H 1.532 1.091 -2.604", "H -0.502 1.864 0.307", "H 2.654 0.698 1.676"], "the reactants' complex": ["O -2.915 -0.337 0.701", "Ge -1.531 -1.346 0.201", "O -0.876 -1.036 -1.360", "O -2.220 -2.983 0.446", "O -0.288 -1.167 1.496", "Si 1.044 -0.269 1.760", "O 1.421 -0.325 3.356", "O 0.772 1.318 1.457", "O 2.312 -0.823 0.892", "O 1.687 -1.438 -1.627", "O 1.593 2.240 -0.905", "O -1.788 2.178 0.566", "O -0.787 1.497 -1.950", "H -2.633 0.613 0.700", "H 0.681 -1.331 -1.555", "H -1.697 -3.667 -0.002", "H 0.778 1.985 -1.411", "H 1.151 1.681 0.606", "H 2.136 -1.089 -0.055", "H 1.480 -1.195 3.779", "H 2.303 1.692 -1.274", "H 1.832 -2.371 -1.841", "H -0.957 1.941 1.031", "H -1.540 2.087 -0.381", "H -1.104 1.649 -2.852", "H -0.853 0.497 -1.777"], "saddle 1": ["O -0.544 -2.691 2.549", "Ge -0.838 -1.537 1.213", "O -2.037 -0.315 1.528", "O -1.144 -2.665 -0.120", "O 0.689 -0.662 0.887", "Si 1.135 0.914 0.664", "O 2.133 1.672 1.765", "O 2.448 0.470 -0.378", "O 0.325 1.852 -0.483", "O -0.374 1.442 1.837", "O 1.544 -0.694 -2.658", "O -2.297 0.954 -0.941", "O -1.184 -1.172 -2.379", "H -0.527 -2.247 3.412", "H -1.227 0.720 1.743", "H -1.174 -2.179 -0.989", "H 1.923 -0.296 -1.831", "H 3.083 1.178 -0.553", "H 0.776 1.879 -1.339", "H 1.673 2.051 2.527", "H 1.977 -1.557 -2.742", "H -0.715 2.329 1.642", "H -2.388 0.477 -0.080", "H -1.430 1.406 -0.837", "H -0.229 -0.949 -2.484", "H -1.596 -0.382 -1.955"], "intermediate 1": ["O -1.049 1.081 2.025", "Ge 0.315 1.560 0.953", "O 0.270 3.311 0.614", "O 1.786 1.406 1.920", "O 0.391 0.569 -0.490", "Si -1.012 0.054 -1.492", "O -0.897 -1.489 -0.778", "O -0.098 0.332 -2.886", "O -1.929 1.238 -0.693", "O -2.412 -0.372 -2.458", "O -0.498 -1.750 1.930", "O 2.578 -1.008 -0.695", "O 2.249 -1.288 2.057", "H -1.849 1.056 1.467", "H -0.479 3.542 0.041", "H 2.017 0.447 2.049", "H -1.591 -2.084 -1.096", "H 0.801 0.628 -2.684", "H -2.846 1.291 -0.998", "H -2.197 -0.874 -3.255", "H -0.626 -1.716 0.950", "H -0.774 -0.855 2.210", "H 2.305 -1.787 -1.201", "H 1.770 -0.430 -0.659", "H 2.481 -1.326 1.100", "H 1.293 -1.537 2.070"], "saddle 2": ["O -3.038 0.047 -0.572", "Ge -1.536 0.196 0.367", "O -1.311 1.948 0.645", "O -1.859 -0.599 1.960", "O -0.169 -0.644 -0.276", "Si 1.743 -1.128 0.804", "O 0.869 -1.191 2.203", "O 3.273 -1.408 1.451", "O 2.148 0.367 0.176", "O 1.650 -2.436 -0.215", "O 1.156 2.435 1.814", "O 0.034 -0.505 -2.902", "O -2.476 0.495 -3.210", "H -2.884 0.240 -1.534", "H -0.447 2.139 1.088", "H -2.252 0.001 2.613", "H -0.104 -1.077 2.183", "H 3.340 -2.183 2.024", "H 1.451 0.654 -0.436", "H 0.808 -2.442 -0.695", "H 1.161 2.166 2.746", "H 1.656 1.731 1.346", "H -0.006 -0.550 -1.897", "H 0.755 0.110 -3.100", "H -2.429 1.445 -3.399", "H -1.532 0.188 -3.186"], "the products' complex": ["O -1.552 3.365 -1.823", "Ge -1.064 1.869 -0.994", "O -1.858 0.497 -1.798", "O 0.710 1.676 -1.047", "O -1.576 2.107 0.673", "Si 0.887 -0.048 2.227", "O 1.737 1.152 1.460", "O 1.574 -1.519 1.909", "O 1.261 0.113 3.836", "O -1.643 -1.503 0.037", "O 1.572 -0.505 -2.342", "O -0.667 0.019 1.877", "O 0.784 -2.446 -0.589", "H -1.218 3.413 -2.733", "H -1.852 -0.294 -1.196", "H 1.404 1.392 0.563", "H 0.998 0.875 -1.572", "H 1.364 -1.913 1.032", "H 0.994 0.942 4.259", "H -0.180 -2.266 -0.426", "H 1.105 -0.642 -3.180", "H -2.398 -2.011 0.367", "H -1.236 1.313 1.225", "H -1.298 -0.939 0.817", "H 0.853 -3.386 -0.815", "H 1.296 -1.262 -1.767"]}, "run_times": ["search by a learned potential (OrbMol-v2) plus a model of solvation (26 atoms): 962 s on 32 vCPUs (AMD EPYC).", "convergence of saddles, with the descents to their ends, by B3LYP-D4 in C-PCM water, in PySCF, 4 runs (26 atoms): 483 to 1,015 s each on 8 vCPUs (AMD EPYC, Intel Xeon).", "relaxation of the lowest candidates by B3LYP-D4 in C-PCM water, in PySCF, 4 runs (15 to 26 atoms): 271 to 473 s each on 8 vCPUs (AMD EPYC).", "vibrations by B3LYP-D4 in C-PCM water, in PySCF, 5 runs (26 atoms): 418 to 692 s each on 32 vCPUs (AMD EPYC).", "search by a learned potential (OrbMol-v2) plus a model of solvation, 2 runs (11 to 15 atoms): 124 to 298 s each on 16 vCPUs (AMD EPYC).", "vibrations by B3LYP-D4 in C-PCM water, in PySCF (15 atoms): 193 s on 16 vCPUs (AMD EPYC).", "relaxation of the lowest candidates by B3LYP-D4 in C-PCM water, in PySCF, 4 runs (3 to 11 atoms): 17 to 108 s each on 4 vCPUs (AMD EPYC, Intel Xeon).", "vibrations by B3LYP-D4 in C-PCM water, in PySCF, 4 runs (3 to 11 atoms): 7 to 126 s each on 4 vCPUs (AMD EPYC).", "search by a learned potential (OrbMol-v2) plus a model of solvation, 3 runs (3 to 9 atoms): 10 to 208 s each on 4 vCPUs (AMD EPYC, Intel Xeon).", "def2-TZVPD single points in PySCF, in four functionals in SMD water, and in ωB97M-V also in C-PCM and a vacuum, 5 runs (26 atoms): 483 to 718 s each on 8 vCPUs (AMD EPYC, Intel Xeon).", "def2-TZVPD single points in PySCF, in four functionals in SMD water, and in ωB97M-V also in C-PCM and a vacuum, 5 runs (3 to 15 atoms): 18 to 352 s each on 4 vCPUs (AMD EPYC, Intel Xeon)."]}